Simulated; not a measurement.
{"material": "amorphous SiO₂/largely crystalline HfO₂ with an oxide layer of 50% Mg and 50% Rb", "family": "dipole layers between amorphous silica and largely crystalline hafnia", "design": {"dopant": "Rb", "codopant": "Mg", "share": 50}, "added_cations_1e14_per_cm2": {"Mg": 3.63, "Rb": 3.63}, "method": "Learned potentials made this structure. NEP89 quenched the two films, and PET-MAD relaxed them, and then, with every mass set to 25 u, melted the middle of the stack at 5000 K, held it at 3200 K for 4.5 ps, cooled it to 1400 K in 9 ps and then to 100 K, and relaxed it. r²SCAN at 500 eV (PAW, Γ point, dipole correction) then relaxed it for up to 12 steps, towards 0.12 eV/Å. Atoms tagged 0 stayed where the potentials put them, and those tagged 2 moved as one body. The undoped stacks' and crystalline oxides' values were calculated beforehand in the DFT code, with the same PAW files. A threshold shift is the vacuum step of a blank, which is the same stack with a layer of HfO₂, less this stack's.", "check_against_measurements": "This method missed its check: for six elements, differences between mean shifts were 0.32 V off, where 0.25 was allowed and predicting no change gives 0.44. That supports a large change's direction, and not its size. The other quantities are unchecked. No measured shift was compared for Rb.", "limits": "There is no silicon channel, gate metal or fixed charge, and the layer was put at the interface by hand. The potentials have no explicit long-range electrostatics. PET-MAD's energies favour large dipoles more than r²SCAN's do, so it probably exaggerates differences between layers. The slab's free faces can set its gap. The melt's height is fixed by an assumed volume for each oxide, which the added thickness mostly repeats.", "note": "This is one small glass. Its step scatters from glass to glass by 0.6 to 1.2 V, depending on the layer, so only the mean of many is a prediction. A state's shares are as the DFT code divides it among the atoms, and another division would give other shares.", "zero_of_the_shifts": "The blank only adds HfO₂ to HfO₂, which should shift nothing, yet its vacuum step lies 0.26 ± 0.05 V from that of the stack with no layer, for an unknown cause. So the zero of these shifts is unsure by about that much, and those from the blank were mostly more negative than the measured ones.", "threshold_shift_of_all_cells_V": {"mean": -1.329, "standard_error": 0.092, "cells": 126, "mean_from_the_stack_with_no_layer": -1.071}, "r2SCAN": {"vacuum_step_hafnia_less_silica_eV": 1.472, "slab_gap_eV": 2.708, "highest_filled_state_shares": {"O": 0.94, "Si": 0.0, "Hf": 0.05, "Mg": 0.01, "Rb": 0.0}, "lowest_empty_state_shares": {"O": 0.67, "Si": 0.3, "Hf": 0.0, "Mg": 0.0, "Rb": 0.03}, "threshold_shift_V": -2.901, "largest_force_left_eV_per_angstrom": 0.082, "dopants": {"Mg": {"effective_coordination_number": 3.86, "oxygen_bond_angstrom": 2.01, "share_of_its_oxygens_on_Si": 0.29, "share_of_its_oxygens_on_Hf": 0.71}, "Rb": {"effective_coordination_number": 6.56, "oxygen_bond_angstrom": 2.998, "share_of_its_oxygens_on_Si": 0.59, "share_of_its_oxygens_on_Hf": 0.48}}, "Si_O_Si_bridges": 42, "oxygens_on_one_Si": 12, "O_O_bonds": 0}, "structure_from_the_learned_potentials": {"cell_angstrom": [10.5, 10.5, 29.0], "elements": "O Si Si Si O O O Si O O O Si Si O Si O Si Si Si O Si O O Si O O O Si Si O O O O O Si O O Si O O Si O O O O Si O O Si O O O O Si O Si O O O Si Si O O Si O O O O O O O O O O O O O O O Hf O O O Hf O O O Hf O O Hf O Hf O O O O Hf O O O Hf O O Hf O O Hf Hf Hf O O O Hf O Hf O O O O O Hf Hf Hf Hf O O O Hf Hf O O Hf O O O Hf Hf Hf O Hf O O O Mg Rb Mg O Rb O Mg Rb Mg O Rb O O O", "tags": "00111100000110111001000110100110001110100111110011010100111110001101111012212111111212121221211121122221122121122121221212122111122212221121222111111111111111", "positions_angstrom": [[3.377, 3.662, 5.993], [4.443, 4.417, 6.977], [7.238, 6.668, 9.147], [5.702, 2.516, 11.492], [9.218, 4.95, 11.918], [1.08, 6.8, 12.044], [4.053, 10.207, 8.442], [3.452, 9.07, 7.439], [10.32, 10.194, 5.806], [0.429, 7.787, 7.09], [9.6, 4.135, 7.304], [3.65, 8.805, 12.11], [5.062, 10.369, 9.748], [0.727, 4.237, 5.349], [1.65, 4.399, 17.763], [5.327, 1.417, 10.256], [0.836, 8.235, 11.297], [1.226, 7.245, 8.438], [0.24, 4.218, 8.423], [2.131, 4.901, 13.095], [5.361, 7.169, 6.921], [0.87, 9.965, 8.261], [9.397, 2.346, 5.316], [8.9, 9.749, 12.759], [9.382, 0.772, 13.072], [4.699, 8.564, 6.534], [7.734, 9.721, 11.59], [9.644, 3.925, 5.717], [10.428, 0.563, 8.936], [2.165, 9.114, 11.482], [9.03, 10.45, 9.432], [4.219, 6.012, 6.854], [7.773, 5.666, 7.949], [6.551, 6.678, 5.929], [0.014, 1.805, 13.61], [4.748, 3.784, 11.098], [0.679, 1.117, 10.208], [0.819, 9.331, 6.761], [7.167, 3.314, 11.403], [2.749, 7.837, 8.276], [1.814, 3.294, 6.196], [8.173, 7.926, 9.576], [5.543, 1.854, 12.885], [3.924, 9.469, 13.496], [0.061, 4.913, 17.927], [2.559, 6.029, 12.034], [6.019, 4.172, 6.584], [0.948, 5.666, 8.534], [7.876, 9.47, 9.992], [6.549, 9.969, 9.215], [9.992, 1.498, 7.683], [10.124, 8.975, 12.001], [1.41, 1.772, 5.785], [3.577, 4.074, 10.056], [2.364, 9.515, 6.31], [7.235, 5.285, 6.439], [3.684, 7.154, 12.341], [2.451, 2.944, 10.315], [0.552, 7.871, 9.762], [0.945, 2.614, 10.695], [7.583, 4.902, 11.773], [4.112, 3.984, 8.501], [5.928, 7.349, 8.449], [10.37, 1.303, 6.102], [7.07, 5.718, 10.419], [0.613, 2.676, 12.26], [1.483, 3.366, 7.794], [7.022, 5.619, 13.087], [4.651, 9.344, 10.92], [10.39, 3.566, 9.847], [2.912, 5.481, 10.524], [8.346, 4.826, 5.323], [8.733, 0.463, 17.204], [3.362, 5.297, 21.867], [10.361, 0.046, 21.864], [6.264, 2.149, 17.392], [6.861, 7.824, 21.677], [3.352, 9.921, 16.701], [1.797, 3.324, 16.568], [3.424, 6.362, 19.362], [4.549, 4.142, 19.278], [3.43, 8.204, 18.764], [1.484, 6.452, 20.062], [10.362, 3.823, 23.252], [8.306, 0.84, 19.978], [8.61, 2.529, 23.624], [8.226, 4.137, 16.534], [1.611, 1.16, 22.146], [1.89, 1.049, 20.013], [5.111, 7.782, 23.632], [3.362, 3.822, 23.249], [3.449, 1.47, 17.932], [5.113, 1.159, 22.146], [0.824, 9.251, 19.316], [5.048, 1.053, 20.068], [1.769, 3.769, 19.291], [3.36, 2.57, 21.663], [0.062, 4.757, 13.336], [6.259, 9.651, 18.053], [1.615, 4.969, 23.683], [3.361, 0.044, 21.861], [8.611, 6.415, 22.164], [1.611, 2.529, 23.617], [1.161, 1.074, 14.433], [10.021, 4.066, 19.778], [8.612, 10.226, 23.68], [10.362, 5.299, 21.871], [7.056, 9.786, 19.82], [10.36, 9.079, 23.259], [10.011, 0.292, 18.741], [10.109, 7.435, 17.418], [5.112, 2.528, 23.618], [10.354, 2.574, 21.665], [5.181, 0.543, 16.936], [5.112, 4.968, 23.682], [10.294, 7.516, 19.386], [10.352, 7.826, 21.678], [8.609, 7.783, 23.639], [8.741, 8.919, 19.36], [6.86, 2.572, 21.664], [5.285, 6.401, 20.103], [8.611, 1.162, 22.149], [8.136, 2.546, 17.689], [5.114, 6.411, 22.16], [6.863, 3.821, 23.252], [9.009, 6.043, 20.014], [7.636, 7.189, 16.032], [10.018, 2.336, 18.694], [2.562, 10.033, 18.638], [3.362, 9.077, 23.256], [6.864, 5.297, 21.869], [1.613, 10.224, 23.677], [9.104, 5.943, 16.537], [5.11, 10.224, 23.678], [1.609, 7.783, 23.631], [8.613, 4.97, 23.684], [2.301, 1.432, 16.124], [3.568, 2.497, 19.617], [6.862, 9.077, 23.258], [1.062, 0.305, 17.349], [1.612, 6.412, 22.16], [6.862, 0.044, 21.864], [3.359, 7.822, 21.675], [8.052, 3.766, 19.332], [7.698, 9.347, 16.274], [7.384, 2.456, 8.598], [5.021, 0.438, 14.017], [2.702, 5.625, 17.583], [5.641, 3.872, 15.079], [9.971, 3.148, 14.329], [7.96, 7.023, 14.08], [0.992, 8.721, 15.251], [6.353, 4.647, 19.899], [4.128, 1.569, 15.368], [4.577, 7.635, 15.914], [6.16, 10.214, 15.426], [8.494, 8.922, 14.055], [9.809, 6.054, 14.644]]}, "structure_after_r2SCAN": {"cell_angstrom": [10.5, 10.5, 29.0], "elements": "O Si Si Si O O O Si O O O Si Si O Si O Si Si Si O Si O O Si O O O Si Si O O O O O Si O O Si O O Si O O O O Si O O Si O O O O Si O Si O O O Si Si O O Si O O O O O O O O O O O O O O O Hf O O O Hf O O O Hf O O Hf O Hf O O O O Hf O O O Hf O O Hf O O Hf Hf Hf O O O Hf O Hf O O O O O Hf Hf Hf Hf O O O Hf Hf O O Hf O O O Hf Hf Hf O Hf O O O Mg Rb Mg O Rb O Mg Rb Mg O Rb O O O", "tags": "00111100000110111001000110100110001110100111110011010100111110001101111012212111111212121221211121122221122121122121221212122111122212221121222111111111111111", "positions_angstrom": [[3.377, 3.662, 5.993], [4.443, 4.417, 6.977], [7.234, 6.663, 9.148], [5.665, 2.513, 11.5], [9.172, 4.943, 11.913], [1.034, 6.836, 12.021], [4.053, 10.207, 8.442], [3.452, 9.07, 7.439], [10.32, 10.194, 5.806], [0.429, 7.787, 7.09], [9.6, 4.135, 7.304], [3.619, 8.804, 12.063], [5.066, 10.366, 9.745], [0.727, 4.237, 5.349], [1.423, 4.359, 17.707], [5.315, 1.415, 10.249], [0.809, 8.263, 11.263], [1.226, 7.245, 8.438], [0.24, 4.218, 8.423], [2.058, 4.918, 13.086], [5.361, 7.169, 6.921], [0.87, 9.965, 8.261], [9.397, 2.346, 5.316], [8.844, 9.748, 12.699], [9.26, 0.797, 12.98], [4.699, 8.564, 6.534], [7.684, 9.717, 11.525], [9.644, 3.925, 5.717], [10.428, 0.563, 8.936], [2.16, 9.114, 11.374], [9.022, 10.443, 9.389], [4.219, 6.012, 6.854], [7.773, 5.666, 7.949], [6.551, 6.678, 5.929], [-0.106, 1.794, 13.575], [4.714, 3.782, 11.096], [0.664, 1.123, 10.206], [0.819, 9.331, 6.761], [7.128, 3.308, 11.39], [2.749, 7.837, 8.276], [1.814, 3.294, 6.196], [8.172, 7.928, 9.532], [5.473, 1.854, 12.886], [3.848, 9.493, 13.437], [-0.156, 4.877, 17.874], [2.497, 6.041, 12.024], [6.019, 4.172, 6.584], [0.948, 5.666, 8.534], [7.862, 9.471, 9.942], [6.538, 9.976, 9.164], [9.992, 1.498, 7.683], [10.104, 9.052, 11.915], [1.41, 1.772, 5.785], [3.548, 4.079, 10.057], [2.364, 9.515, 6.31], [7.235, 5.285, 6.439], [3.637, 7.156, 12.3], [2.423, 2.947, 10.302], [0.517, 7.866, 9.734], [0.921, 2.618, 10.708], [7.54, 4.892, 11.776], [4.112, 3.984, 8.501], [5.928, 7.349, 8.449], [10.37, 1.303, 6.102], [7.058, 5.71, 10.406], [0.579, 2.664, 12.264], [1.483, 3.366, 7.794], [6.936, 5.608, 13.062], [4.662, 9.315, 10.89], [10.375, 3.566, 9.84], [2.864, 5.48, 10.512], [8.346, 4.826, 5.323], [8.545, 0.465, 17.238], [3.101, 5.276, 21.839], [10.1, 0.025, 21.836], [6.053, 2.147, 17.397], [6.6, 7.803, 21.649], [3.162, 9.907, 16.697], [1.567, 3.283, 16.507], [3.157, 6.275, 19.358], [4.31, 4.11, 19.262], [3.159, 8.123, 18.733], [1.203, 6.393, 20.032], [10.101, 3.802, 23.225], [8.056, 0.857, 19.952], [8.349, 2.508, 23.596], [8.021, 4.113, 16.519], [1.35, 1.139, 22.119], [1.626, 1.029, 19.972], [4.85, 7.761, 23.604], [3.101, 3.801, 23.222], [3.245, 1.465, 17.897], [4.852, 1.138, 22.119], [0.622, 9.227, 19.312], [4.785, 0.966, 20.022], [1.569, 3.75, 19.236], [3.099, 2.55, 21.635], [-0.022, 4.759, 13.367], [6.049, 9.612, 18.028], [1.354, 4.948, 23.656], [3.1, 0.023, 21.833], [8.35, 6.394, 22.136], [1.35, 2.508, 23.59], [0.998, 1.019, 14.403], [9.801, 4.084, 19.776], [8.351, 10.205, 23.653], [10.101, 5.278, 21.843], [6.811, 9.803, 19.816], [10.1, 9.058, 23.231], [9.838, 0.313, 18.789], [9.874, 7.422, 17.419], [4.85, 2.507, 23.591], [10.093, 2.554, 21.638], [4.993, 0.541, 16.936], [4.851, 4.947, 23.654], [10.042, 7.533, 19.393], [10.092, 7.805, 21.65], [8.348, 7.762, 23.611], [8.514, 8.943, 19.373], [6.599, 2.551, 21.636], [5.024, 6.38, 20.071], [8.35, 1.141, 22.121], [7.93, 2.529, 17.705], [4.853, 6.39, 22.132], [6.602, 3.8, 23.224], [8.762, 6.036, 19.973], [7.454, 7.185, 16.012], [9.806, 2.346, 18.704], [2.357, 9.988, 18.641], [3.101, 9.056, 23.228], [6.602, 5.276, 21.841], [1.352, 10.204, 23.65], [8.905, 5.914, 16.544], [4.849, 10.203, 23.651], [1.348, 7.762, 23.603], [8.352, 4.949, 23.657], [2.114, 1.384, 16.122], [3.317, 2.472, 19.593], [6.601, 9.056, 23.23], [0.86, 0.277, 17.346], [1.351, 6.391, 22.133], [6.601, 0.023, 21.836], [3.098, 7.801, 21.648], [7.833, 3.772, 19.314], [7.498, 9.35, 16.414], [7.426, 2.483, 8.667], [4.906, 0.452, 14.032], [2.481, 5.58, 17.527], [5.434, 3.883, 15.126], [9.829, 3.136, 14.274], [7.821, 7.036, 14.086], [0.853, 8.623, 15.346], [6.118, 4.637, 19.886], [3.942, 1.544, 15.342], [4.479, 7.591, 16.167], [6.021, 10.221, 15.441], [8.447, 8.883, 13.958], [9.687, 6.021, 14.659]]}, "run_times": ["melt and quench of 2 cells with the learned potential PET-MAD, 64 runs (158 atoms): 4,064 to 5,571 s each on 4 vCPUs (AMD EPYC).", "r²SCAN relaxation, 126 runs (158 atoms): 115 to 1,168 s each on 16 vCPUs (AMD EPYC, Intel Xeon).", "HSE06 single point, 4 runs (158 atoms): 514 to 966 s each on 16 vCPUs (AMD EPYC, Intel Xeon)."]}